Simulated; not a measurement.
{"formula": "Sc4Mg5In", "space_group": "C2/m", "property": "magnetic moments under pressure", "method": {"name": "r²SCAN, from cells of slightly less and more volume with the shape and atoms relaxed, at 0 K", "program": "dft", "known_error": "In our tests of r²SCAN on three strongly magnetic metals, the net moment's fall with pressure was within 12% of the measured one in two of them, but three times too small in YFe₂, and in 29 crystals whose d ln m/d ln V was 1 or more, another meta-GGA found no magnetic order in half, and typically differed by a factor of two in the rest."}, "caution": "The crystal's structure or ground state is in some doubt; see the notes after the results.", "values": {"log_moment_slope_with_log_volume": null, "hydrostatic_bulk_modulus_GPa": 52.6}, "structure": {"cell": {"a": 14.952, "b": 5.048, "c": 6.234, "beta": 105.07}, "sites": [["Sc", "4i", 0.1965, 0, 0.7997], ["Sc", "4i", 0.4012, 0, 0.6031], ["Mg", "2a", 0, 0, 0], ["Mg", "4i", 0.2015, 0, 0.2995], ["Mg", "4i", 0.3979, 0, 0.09], ["In", "2c", 0, 0, 0.5]], "relaxed_in": "r²SCAN", "starting_structure": "a calculated one from the Alexandria database"}, "ground_state": {"method": "r²SCAN", "program": "dft", "energy_above_hull_meV_per_atom": 16, "magnetic_order": "ferromagnetic", "kind_of_order_is_decided_in_this_method": false}, "notes_on_the_results": {"notes": ["With 2% less and more volume (steps of 0.02 in ln V), and the shape and atoms relaxed, in the same magnetic order, the pressure changes by +1.09 and −1.01 GPa, which is a bulk modulus of 52.6 GPa. Each 1% of volume changes a by 0.29%, b by 0.34% and c by 0.36%, and the angles too.", "The moments are too weak for a slope, at 0.044 μB per atom. From the squeezed cell to the stretched one, the integral of the spin density's size is 0.045, 0.044 and 0.043 μB per atom.", "The remaining notes are on the crystal's structure and ground state.", "The magnetic order is undecided, since the lowest states are too close to rank with confidence. DFT often gives a metal weak moments that the real one lacks, so this one's may not be real."]}, "run_times": {"this_property": ["r²SCAN relaxation in a fixed cell, 9 runs (10 atoms, 420 k-points, spin-polarised): from 33 s (1 step) to 64 s (3 steps) on 16 vCPUs (AMD EPYC), summing to 7.0 min."]}}